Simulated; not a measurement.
{"formula": "Fe2In2O7", "space_group": "Fd-3m", "property": "relaxed structure and formation energy", "method": {"name": "r²SCAN+U (U = 2.5 eV on Fe)", "program": "dft", "known_error": "On oxides and halides with a U in our tests, it missed measured formation enthalpies by 0.03 eV per atom and volumes by 1% on average. Its competing phases and elements may have used any of our builds. Put on one zero, their energies agreed within 0.13 meV per atom in nine of ten, but about one magnetic run in fifty ended in another state."}, "notes": ["A learned potential took the relaxation's first steps, and DFT finished it. No distortion of lower symmetry was looked for, except any that an order of spins or orbitals brings, so the crystal may be unstable against one.", "The hull is built from a list of measured and predicted phases of these elements, in the same method. Most of those were relaxed by a learned potential and then loosely by DFT, which in a few left the potential's cell as it was.", "The energies of the metals with a U, and of O₂, F₂ and Cl₂, each have a shift that is fitted to measured formation enthalpies.", "The states at the Fermi level are averaged over about 0.1 eV.", "A label such as O1 counts that element's sites, in the structure's order.", "The formation energy is relative to Fe's fitted energy, tetragonal In and O₂'s fitted energy.", "Our list of phases has no other structure of this formula, so none was compared.", "r²SCAN+U can choose the wrong magnetic order, or give one to a crystal that really has none."], "caution": "Some of these results are doubtful; see the notes after them.", "structure": {"origin_choice": 2, "cell": {"a": 9.836}, "sites": [["Fe", "16c", 0, 0, 0], ["In", "16d", 0.5, 0.5, 0.5], ["O", "8b", 0.375, 0.375, 0.375], ["O", "48f", 0.3338, 0.125, 0.125]], "relaxed_in": "r²SCAN+U (U = 2.5 eV on Fe)", "before_relaxation": {"source": "a guess, made by putting other elements into another crystal's structure, and relaxing or resizing it with learned potentials", "space_group": "Fd-3m", "origin_choice": 2, "cell": {"a": 9.661}, "sites": [["Fe", "16c", 0, 0, 0], ["In", "16d", 0.5, 0.5, 0.5], ["O", "8b", 0.375, 0.375, 0.375], ["O", "48f", 0.328, 0.125, 0.125]]}}, "values": {"formation_energy_eV_per_atom": -1.542, "energy_above_hull_meV_per_atom": 113, "band_gap_eV": 0.0, "states_at_fermi_level_per_eV_per_atom": 0.15, "unenhanced_sommerfeld_coefficient_mJ_per_K2_per_mol_of_atoms": 0.36, "density_g_per_cm3": 6.33, "volume_Å3_per_atom": 10.82, "magnetic_order": "ferromagnetic", "kind_of_order_is_decided_in_this_method": false, "net_moment_μB_per_formula_unit": 8.0, "dimensions_of_bonding": 3, "is_polar": false, "nearest_neighbours_Å": {"Fe–O": 1.92, "In–O": 2.13}, "neighbours": {"Fe": "6 O at 1.92 Å [FeO₆ octahedron, angles 82 to 98°]", "In": "8 O (2 at 2.13 and 6 at 2.39 Å, the nearest two 180° apart)", "O1": "4 In at 2.13 Å", "O2": "2 Fe at 1.92 Å (129° apart) and 2 In at 2.39 Å"}, "shortest_distances_of_other_pairs_Å": {"Fe–Fe": 3.48, "Fe–In": 3.48, "In–In": 3.48}, "lowest_mixture_of_other_formulas": [{"formula": "Fe2O3", "space_group": "R-3c", "share_of_atoms": 0.455, "formation_energy_eV_per_atom": -1.703, "structure_is_from": "the Materials Project"}, {"formula": "In2O3", "space_group": "Ia-3", "share_of_atoms": 0.455, "formation_energy_eV_per_atom": -1.94, "structure_is_from": "the Materials Project"}, {"formula": "O2", "share_of_atoms": 0.091}], "energy_above_that_mixture_meV_per_atom": 113}, "notes_on_the_results": {"notes": ["Through its 6 O, Fe shares edges with 6 In, and corners with 6 Fe (Fe–O–Fe 129°). Through its 8 O, In shares edges with 6 Fe and 6 In.", "The relaxed crystal is itself among the listed phases, one built by analogy with a form of Mn₂In₂O₇.", "The magnetic order is undecided, since the lowest states are too close to rank with confidence.", "The Fe ions lie on a symmetry axis and, by a rough count from the net moment, may have their d level partly filled, and no run started from a Jahn–Teller distortion that alternates from ion to ion. So r²SCAN+U could have missed a gap that needs such a distortion, or an order of the orbitals or charges.", "Occupations of the d shells' natural orbitals, out of 1 for each spin, with U = 2.5 eV on Fe: Fe, majority 0.99 × 3, 0.89 × 2 and minority 0.33 × 2, 0.11 × 2, 0.08.", "The electrons with a U may settle in several states, and this is the lowest that a search found in this cell.", "The crystal comes out as a metal with its U, which suits insulators: a U favours moments, and an order of charges or orbitals that would open a gap can be missed."]}, "run_times": {"relaxation_and_ground_state": ["The learned potential PET-OMat, first guess at the structure, which DFT may not use (22 atoms): 11 s on 4 vCPUs (AMD EPYC).", "r²SCAN+U single point, 16 runs (22 atoms, spin-polarised): from 8 s (3×3×3 k-mesh, light settings) to 39 s (4×4×4 k-mesh) on 4 vCPUs (AMD EPYC), summing to 4.7 min.", "r²SCAN+U single point, 7 runs (spin-polarised): from 8 s (22 atoms, 5×5×5 k-mesh, light settings) to 59 s (44 atoms, 256 k-points) on 16 vCPUs (AMD EPYC), summing to 2.5 min.", "r²SCAN+U search for the lowest filling of the orbitals, 3 runs (22 atoms, 16 k-points, spin-polarised, light settings): 9 s to 3.4 min each on 4 vCPUs (AMD EPYC), summing to 5.8 min.", "r²SCAN+U relaxation, 4 runs (spin-polarised): from 14 s (22 atoms, 4×4×4 k-mesh, 5 steps) to 2.5 min (44 atoms, 108 k-points, 12 steps) on 16 vCPUs (AMD EPYC), summing to 4.1 min.", "r²SCAN+U single point (22 atoms, 5×5×5 k-mesh, light settings): 11 s on 4 vCPUs (AMD EPYC).", "r²SCAN+U single point with band energies, 2 runs (22 atoms, 8×8×8 k-mesh, spin-polarised): 16 s (bands at 6 k-points) and 21 s (bands at 45 k-points) on 16 vCPUs (AMD EPYC).", "Together these used 2.6 vCPU-hours."]}}